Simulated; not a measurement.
{"material": "amorphous Sn₆₉Ga₃₁ oxide", "family": "amorphous oxide semiconductors", "design": {"base": "Sn", "second": "Ga", "second_percent": 31, "third": null, "third_percent": 0, "fourth": null, "fourth_percent": 0}, "nominal_atomic_percent": {"Ga": 10.9, "O": 64.85, "Sn": 24.25}, "method": "One cell of this glass, which learned potentials quenched from the melt and DFT then relaxed. One cell's values scatter about the glass's. Springs kept the hot anions from pairing. So fast a quench leaves more disorder than a real glass has, and the composition may really crystallise or unmix. VASP then calculated the cells in r²SCAN+rVV10 at one k-point, without spin. A cell counts as relaxed if no force is over 0.15 eV/Å. A learned potential proposes how the ions follow a strain or a field, and directions in which it slides are pinned. That can leave one cell's modulus a fifth too high. The moduli are Voigt's averages, an upper bound. Neighbours are counted within 1.32 times the cation's usual distance to its three nearest anions, and their means are over the cations. The mean bond length averages each kind of bond's median. The formation energy is from the elements' crystals and molecules, whose runs had their own cutoff and k-meshes, with no correction. The electrons' responses are plain r²SCAN's. ε∞ is from our DFT code, by perturbation theory on a 3×3×3 mesh, with the cells as VASP had relaxed them. The ions' part of κ is VASP's, with Born charges from a finite field at one k-point. The spectrum is VASP's, of independent electrons on a 3×3×3 mesh, with the empty bands raised by HSE06's shift. Tauc's line is fitted where α is 30,000 to 200,000 per cm, and no gap is given where it ends well below the cells' lowest transitions. The index is at 633 nm, from our DFT code's ε∞, with that spectrum's dispersion.", "check_against_measurements": {"summary": "Against measurements on dense films and bulk glasses of oxides and oxynitrides, this method's mean error, and its root-mean-square error in a change, were: density 1% low and 5% (45 cases); Young's modulus 18% low and 21% (29 cases); index 1% high and 3% (34 cases); dielectric constant κ 3% low and 37% (76 cases); Tauc gap 13% low and 23% (31 cases, and 1 with no value). Over amorphous materials of all sorts, they were 1% high and 2% for 50 bond lengths, and 1% high and 13% for 53 coordination numbers. No formation energy or thermal conductivity was compared. Those cases had ε∞ from VASP's finite field at one k-point, so the index and κ with our DFT code's ε∞ haven't been compared with measurements.", "properties": {"density": {"bar": "met", "least_change_taken_as_resolved": "12%"}, "Young's modulus": {"bar": "missed, with an error in a change of 21% (23% among films), against a bar of 11% and 64% for predicting no change", "least_change_taken_as_resolved": "26%"}, "refractive index": {"bar": "missed, with an error in a change of 4.1% among films, against a bar of 3.5% and 19% for predicting no change", "least_change_taken_as_resolved": "7%"}, "dielectric constant κ": {"bar": "missed, with an error in a change of 37% (45% among films), against a bar of 15% and 90% for predicting no change", "least_change_taken_as_resolved": "57%"}, "mean bond length": {"bar": "missed, with an error in a change of 2.7% among films, against a bar of 2% and 22% for predicting no change", "least_change_taken_as_resolved": "4%"}, "mean coordination number": {"bar": "missed, with an error in a change of 13% (15% among films), against a bar of 10% and 69% for predicting no change", "least_change_taken_as_resolved": "17%"}}}, "atoms_in_the_cell": {"Ga": 12, "O": 66, "Sn": 24}, "density_g_per_cm3": 6.165, "youngs_modulus_gpa": 127.523, "mean_coordination": 5.5, "mean_bond_length_angstrom": 2.018, "formation_energy_ev_per_atom": -1.812, "static_dielectric_constant": 14.257, "refractive_index": 2.069, "bulk_modulus_gpa": 117.551, "shear_modulus_gpa": 48.334, "electronic_dielectric_constant": 4.09, "hse06_gap_between_levels_at_gamma_ev": 2.243, "failures": [], "structure_from_the_learned_potential": {"cubic_cell_side_angstrom": 10.882, "positions_angstrom": {"Ga": [[5.993, 9.611, 4.514], [8.866, 6.685, 0.613], [3.088, 1.56, 0.368], [1.692, 9.599, 3.549], [1.921, 1.648, 3.262], [7.277, 1.287, 6.8], [5.745, 3.632, 7.628], [8.495, 2.595, 10.542], [7.651, 4.192, 2.246], [5.446, 0.89, 9.597], [8.889, 7.651, 4.025], [0.185, 10.49, 1.095]], "O": [[8.704, 2.597, 7.235], [1.713, 3.921, 10.844], [6.748, 2.841, 5.657], [5.129, 5.822, 5.353], [5.258, 7.447, 8.195], [3.801, 2.18, 9.666], [10.476, 6.612, 3.794], [1.638, 0.475, 0.09], [7.493, 6.534, 10.304], [9.738, 3.758, 9.581], [0.399, 1.502, 6.515], [4.701, 0.614, 0.471], [2.992, 10.813, 2.987], [8.411, 10.775, 7.261], [10.561, 1.128, 9.065], [8.994, 0.89, 4.614], [4.738, 8.626, 3.42], [5.228, 4.603, 9.09], [2.99, 7.393, 6.391], [3.524, 5.336, 3.426], [5.005, 7.057, 10.682], [2.113, 7.785, 3.676], [8.858, 4.289, 3.986], [9.76, 8.824, 5.328], [0.079, 6.678, 7.755], [8.145, 9.186, 10.304], [5.54, 8.414, 5.864], [7.708, 1.037, 9.97], [4.985, 3.094, 3.569], [7.701, 2.355, 2.694], [9.895, 2.531, 1.006], [6.085, 9.103, 0.856], [2.773, 2.545, 1.923], [10.575, 9.626, 7.74], [6.43, 5.504, 2.024], [5.391, 9.968, 8.901], [8.839, 7.862, 2.004], [9.088, 5.015, 1.401], [10.659, 9.697, 10.342], [4.184, 4.383, 0.38], [0.514, 0.618, 2.632], [2.568, 8.805, 8.865], [3.717, 10.231, 5.956], [6.012, 1.836, 8.065], [10.733, 6.529, 0.321], [1.897, 5.0, 5.36], [2.716, 6.023, 9.004], [10.302, 4.399, 6.279], [0.316, 2.762, 3.76], [7.068, 4.941, 7.242], [4.047, 3.704, 6.909], [3.022, 9.064, 0.717], [6.04, 10.843, 2.862], [9.165, 0.024, 1.627], [7.572, 8.967, 3.769], [0.872, 4.914, 2.361], [2.55, 0.529, 8.104], [7.801, 7.895, 7.873], [0.48, 9.021, 2.224], [2.789, 2.159, 4.856], [7.102, 3.548, 0.318], [1.092, 10.426, 5.093], [6.285, 0.35, 5.428], [2.428, 6.498, 1.08], [8.291, 6.617, 5.575], [1.522, 3.933, 8.052]], "Sn": [[2.333, 0.765, 6.188], [9.068, 10.593, 9.218], [9.652, 1.672, 2.886], [3.848, 7.162, 4.482], [7.739, 9.567, 1.801], [10.089, 10.774, 5.936], [4.109, 8.979, 7.43], [0.068, 4.658, 4.326], [1.235, 10.459, 9.17], [2.813, 4.573, 1.718], [6.439, 8.273, 9.732], [9.598, 7.834, 7.051], [3.905, 4.018, 4.963], [6.284, 1.705, 3.945], [4.447, 9.917, 1.781], [6.479, 6.806, 6.659], [5.984, 5.231, 0.065], [1.766, 5.884, 7.184], [10.623, 2.879, 7.891], [3.115, 7.519, 10.377], [3.227, 4.06, 9.355], [0.784, 7.059, 2.145], [8.326, 4.137, 5.905], [10.721, 4.36, 0.421]]}}, "structure_relaxed_by_dft": {"cubic_cell_side_angstrom": 10.849, "positions_angstrom": {"Ga": [[5.957, 9.602, 4.518], [8.858, 6.697, 0.569], [3.078, 1.556, 0.352], [1.659, 9.575, 3.528], [1.93, 1.637, 3.256], [7.275, 1.303, 6.761], [5.741, 3.627, 7.608], [8.474, 2.578, 10.507], [7.645, 4.19, 2.24], [5.47, 0.895, 9.582], [8.852, 7.61, 4.003], [0.166, 10.464, 1.089]], "O": [[8.68, 2.609, 7.175], [1.72, 3.9, 10.793], [6.712, 2.891, 5.614], [5.104, 5.802, 5.356], [5.228, 7.418, 8.186], [3.803, 2.16, 9.611], [10.444, 6.577, 3.779], [1.611, 0.486, 0.084], [7.466, 6.506, 10.246], [9.702, 3.752, 9.538], [0.4, 1.491, 6.505], [4.691, 0.605, 0.477], [2.986, 10.779, 2.987], [8.391, 10.741, 7.24], [10.506, 1.126, 9.04], [8.964, 0.87, 4.599], [4.723, 8.588, 3.411], [5.22, 4.606, 9.068], [2.966, 7.38, 6.372], [3.52, 5.328, 3.416], [4.981, 7.039, 10.679], [2.091, 7.757, 3.662], [8.856, 4.246, 3.949], [9.737, 8.768, 5.314], [0.086, 6.651, 7.767], [8.124, 9.132, 10.272], [5.533, 8.399, 5.869], [7.658, 1.014, 9.952], [4.939, 3.092, 3.544], [7.674, 2.342, 2.682], [9.879, 2.527, 1.008], [6.068, 9.07, 0.862], [2.764, 2.535, 1.911], [10.566, 9.582, 7.71], [6.411, 5.501, 2.03], [5.385, 9.939, 8.876], [8.79, 7.836, 2.002], [9.077, 5.024, 1.38], [10.618, 9.644, 10.306], [4.186, 4.344, 0.379], [0.508, 0.592, 2.652], [2.554, 8.773, 8.839], [3.73, 10.212, 5.924], [6.012, 1.836, 8.034], [10.73, 6.525, 0.29], [1.903, 4.987, 5.341], [2.711, 6.001, 8.978], [10.28, 4.419, 6.258], [0.329, 2.74, 3.767], [7.063, 4.942, 7.255], [4.019, 3.708, 6.917], [2.989, 9.046, 0.713], [6.015, 10.823, 2.854], [9.121, 0.041, 1.612], [7.552, 8.96, 3.791], [0.874, 4.879, 2.345], [2.557, 0.497, 8.083], [7.783, 7.876, 7.835], [0.449, 8.982, 2.204], [2.791, 2.166, 4.857], [7.082, 3.533, 0.316], [1.092, 10.371, 5.103], [6.256, 0.381, 5.418], [2.427, 6.474, 1.081], [8.236, 6.546, 5.528], [1.514, 3.91, 8.023]], "Sn": [[2.332, 0.762, 6.172], [9.028, 10.547, 9.192], [9.626, 1.677, 2.889], [3.818, 7.138, 4.471], [7.705, 9.55, 1.829], [10.061, 10.725, 5.918], [4.098, 8.967, 7.414], [0.081, 4.639, 4.306], [1.224, 10.412, 9.144], [2.822, 4.554, 1.714], [6.407, 8.246, 9.716], [9.585, 7.805, 7.046], [3.892, 4.017, 4.964], [6.248, 1.72, 3.922], [4.423, 9.878, 1.778], [6.451, 6.786, 6.654], [5.969, 5.213, 0.073], [1.766, 5.859, 7.168], [10.586, 2.874, 7.857], [3.095, 7.493, 10.349], [3.231, 4.04, 9.305], [0.78, 7.029, 2.136], [8.3, 4.182, 5.871], [10.701, 4.35, 0.404]]}}, "run_times": ["r²SCAN response to a field in our DFT code, 4 runs (97 to 102 atoms): 27 to 29 s each on one H100."]}